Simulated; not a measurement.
{"formula": "SrCaMnNbO6", "space_group": "I-4m2", "property": "effective masses", "method": {"name": "r²SCAN+U without spin–orbit coupling or phonons, as the bare bands' conductivity masses, averaged over each edge's carriers at 300 K", "program": "The DFT code and BoltzTraP2 26.3.1", "known_error": "We have no test on magnets, whose masses depend strongly on the functional and the U."}, "notes": ["A carrier's mass is the harmonic mean over directions.", "The distance to the next band is the least at one k-point, among the states within 0.1 eV of the edge.", "The moments are held in their order, which a real crystal may have lost at 300 K. Another order, even of nearly the same energy, can halve or double a heavy mass.", "Values are capped at 50 mₑ. A heavier mass is only rough, and the interpolation's noise can make it far too light.", "These masses can depend strongly on the U, and with the same U two codes differed by a quarter in one of our tests. Real carriers in such a crystal may hop as small polarons, which are left out.", "The remaining notes are on the crystal's structure and ground state.", "In our tests on oxides, the gap in r²SCAN with a U missed measured ones by 0.5 eV on average, and was about as often too wide as too narrow.", "r²SCAN+U can choose the wrong magnetic order, or give one to a crystal that really has none.", "With a U, an order of the d orbitals can distort a crystal far more than it really does."], "caution": "Some of these results are doubtful; see the notes after them.", "values": {"electron_mass_mₑ": 0.55, "electron_masses_by_direction_mₑ": {"in the ab plane": 0.36, "along c": "over 50"}, "electron_density_of_states_mass_mₑ": 2.2, "effective_density_of_conduction_states_at_300_K_per_cm3": 8.2e+19, "distance_to_the_next_conduction_band_of_its_spin_eV": 0.67, "hole_mass_mₑ": 0.71, "hole_masses_by_direction_mₑ": {"in the ab plane": 1.9, "along c": 0.32}, "hole_density_of_states_mass_mₑ": 1.6, "effective_density_of_valence_states_at_300_K_per_cm3": 5.2e+19, "distance_to_the_next_valence_band_of_its_spin_eV": 1.86}, "structure": {"cell": {"a": 5.473, "c": 8.236}, "sites": [["Sr", "2a", 0, 0, 0], ["Ca", "2b", 0, 0, 0.5], ["Mn", "2c", 0, 0.5, 0.25], ["Nb", "2d", 0, 0.5, 0.75], ["O", "4f", 0, 0.5, 0.512], ["O", "8h", 0.2457, 0.7457, 0.25]], "relaxed_in": "r²SCAN+U (U = 1.7 eV on Mn)", "starting_structure": "a calculated one from the Materials Project"}, "ground_state": {"method": "r²SCAN+U", "program": "dft", "energy_above_hull_meV_per_atom": 60, "magnetic_order": "antiferromagnetic"}, "notes_on_the_results": {"notes": ["Electrons: 0.36 mₑ in the ab plane and 2100 along c, with a harmonic mean of 0.55. Their density-of-states mass, with all bands and valleys, is 2.21 mₑ. At the edge's own wavevector, the next band of its spin lies 0.77 eV higher. Among the states within 0.1 eV of the edge, that vertical distance falls to about 0.67 eV.", "The gap of these bands, 0.77 eV, is well under HSE06's, 2.34, but HSE06 can overstate the gaps of such compounds, so either may be the nearer.", "The magnetic cell is twice as large as the crystal's primitive cell. That folds the bands, so the next band can be the same one, brought from another wavevector.", "The remaining notes are on the crystal's structure and ground state.", "The crystal's relaxation began in space group F-43m with 10 atoms in the primitive cell, and didn't keep that symmetry.", "Another structure of this formula, one from the Materials Project in space group Cm, lies 41 meV per atom below the crystal."]}, "run_times": {"this_property": ["r²SCAN+U single point with band energies, 6 runs (20 atoms, 216 k-points, spin-polarised): from 39 s (bands at 50 k-points) to 1.9 min (bands at 320 k-points) on 16 vCPUs (AMD EPYC), summing to 9.3 min.", "BoltzTraP2, band interpolation and Boltzmann transport (20 atoms, 4 bands, 756 irreducible k-points): 18 s on 4 vCPUs (Intel Xeon).", "Together these used 2.5 vCPU-hours."]}}